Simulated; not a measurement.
{"formula": "LiTaO3", "space_group": "R3c", "property": "a dopant's or impurity's charge states, levels and formation energy", "of": {"defect": "interstitial Ag"}, "series": ["Guests between the atoms in LiTaO3 (R3c)", "Ag between the atoms in different crystals"], "results": {"r²SCAN": {"method": {"name": "r²SCAN supercell at one k-point, searched from several starting structures in PBEsol, corrected for its size, and set against HSE06's band edges, with the energies of the states that are stable or nearly so from a larger supercell of 190 atoms", "program": "VASP 6.6.1 for the supercells and the alignment of the band edges, and our DFT code for the host's permittivities, gap in HSE06 and competing phases, with our own scripts for the search, the relaxations and the size correction", "known_error": "As it's run here, against 10 measured levels of interstitials (all in Si or Ge), this method was 0.08 eV off on average, or 7% of the gap (18% at worst), where guessing mid-gap is 27% off. Any that it didn't find in the gap (2) count as at its edge. That passed our mark. As it's run here, against 33 measured levels of 4d and 5d metals on a site (21 in Si or Ge), this method was 0.18 eV off on average, or 14% of the gap (35% at worst), and mostly too high, where guessing mid-gap is 26% off. Any that it didn't find in the gap (5) count as at its edge. That passed our mark. The tests of the method as it's run here weren't blind: the calculation, and our rules for which values count, were refined after results on those cases had been seen, though nothing was fitted to them. Formation energies were checked only for 8 interstitial 3d metals in Si, and were 0.43 eV (16%) from measured ones on average, and mostly too low.", "formation_energies": "They are VASP's, all lowered by 0.07 eV, which is our DFT code's difference from it on single points at a charge of +1, each with its own elements. That is because VASP's PAW files here are lighter."}, "values": {"host_band_gap_in_HSE06_eV": 5.44, "stable_charges": [5, 4, 3, 2, 1, 0], "further_charges_may_be_stable": true, "transition_levels": [{"charges": "+5/+4", "above_valence_band_eV": 0.92, "below_conduction_band_eV": 4.52}, {"charges": "+4/+3", "above_valence_band_eV": 1.14, "below_conduction_band_eV": 4.3}, {"charges": "+3/+2", "above_valence_band_eV": 1.65, "below_conduction_band_eV": 3.79}, {"charges": "+2/+1", "above_valence_band_eV": 1.81, "below_conduction_band_eV": 3.62}, {"charges": "+1/0", "rests_on": "the carrier's orbital in the distorted cell without it, which avoids self-interaction", "above_valence_band_eV": 5.07, "below_conduction_band_eV": 0.37}], "formation_energy_with_fermi_level_at_valence_band_top_eV": {"+5": -6.14, "+4": -5.22, "+3": -4.08, "+2": -2.44, "+1": -0.62, "0": 4.45}, "formation_energy_with_fermi_level_in_mid_gap_eV": 2.1, "growth_for_these_energies": {"favours_the_defect": "most", "chemical_potentials_from_elements_at_0_K_eV": {"Ag": 0.0}, "in_equilibrium_with": ["elemental Ag"]}, "unpaired_electrons": {"+5": 0, "+4": 1, "+3": 2, "+2": 1, "+1": 0, "0": 1}, "capture_of_a_carrier": {"charge_before": 2, "captures": "electron", "zero_phonon_line_eV": 3.62, "relaxation_energy_eV": 1.2, "mean_phonon_energy_meV": 54, "huang_rhys_factor": 22.1, "classical_barrier_to_nonradiative_capture_eV": 1.22, "emission_peak_if_radiative_eV": 2.42, "emission_width_at_300_K_eV": 0.68}}, "bader_charges": {"method": "Bader's partition of r²SCAN's density in our DFT code, on VASP's structures and spins, in units of e. They are usually much smaller than formal charges.", "by_the_cell's_charge": {"+5": {"guest": 1.56, "nearest_neighbours": [{"element": "O", "count": 6, "mean_charge": -1.09, "in_the_perfect_crystal": -1.32}]}, "+4": {"guest": 1.39, "nearest_neighbours": [{"element": "O", "count": 6, "mean_charge": -1.16, "in_the_perfect_crystal": -1.32}]}, "+3": {"guest": 1.23, "nearest_neighbours": [{"element": "O", "count": 6, "mean_charge": -1.22, "in_the_perfect_crystal": -1.32}]}, "+2": {"guest": 1.01, "nearest_neighbours": [{"element": "O", "count": 6, "mean_charge": -1.26, "in_the_perfect_crystal": -1.32}]}, "+1": {"guest": 0.68, "nearest_neighbours": [{"element": "O", "count": 3, "mean_charge": -1.27, "in_the_perfect_crystal": -1.32}]}}}, "second_code": {"method": "Our DFT code repeated the stable states in r²SCAN as single points on VASP's structures and spins, with its own PAW files and its own energies of the elements. It then searched each for a lower electronic state, with the spin free and the atoms held. The structures, the band edges, any change in a larger supercell and any hydrogen-like estimate are taken from the first calculation, so those aren't checked. For a localised carrier only the closed shell at its structure was repeated, since its energy is taken from that.", "levels_above_valence_band": {"(+5/+4)": {"VASP_eV": 0.92, "dft_eV": 0.95, "difference_as_percent_of_the_gap": 0.6}, "(+4/+3)": {"VASP_eV": 1.14, "dft_eV": 1.16, "difference_as_percent_of_the_gap": 0.4}, "(+3/+2)": {"VASP_eV": 1.65, "dft_eV": 1.66, "difference_as_percent_of_the_gap": 0.2}, "(+2/+1)": {"VASP_eV": 1.81, "dft_eV": 1.81, "difference_as_percent_of_the_gap": -0.1}, "(+1/0)": {"VASP_eV": 5.07, "dft_eV": 5.06, "difference_as_percent_of_the_gap": -0.1}}, "formation_energy_from_the_elements_in_mid_gap": {"VASP_eV": 2.17, "dft_eV": 2.1, "difference_as_percent": -3.3}, "search_by_charge": {"+5": "It found no state more than 0.05 eV lower.", "+4": "It found no state more than 0.05 eV lower.", "+3": "It found no state more than 0.05 eV lower.", "+2": "It found no state more than 0.05 eV lower.", "+1": "It found no state more than 0.05 eV lower."}}, "g0w0": {"method": "Our DFT code ran G₀W₀ from r²SCAN, without spin–orbit coupling, on the host's own cell, with a k-mesh of 3×3×3, and on the defect's closed shells, with the supercell's 80 sites and one k-point. A closed shell's quasiparticle gives the level with the atoms held, and our own code corrects that for the cell's size, taking its charge as a point. VASP's energy of the relaxation that follows is added where an electron leaves, and subtracted where one arrives. A level that takes several electrons at once is the mean of its steps. These levels weren't converged in the cell's size or checked against measurements, and a d or f level can depend strongly on the functional from which G₀W₀ starts.", "host's_gap_eV": 5.8, "levels": {"(+5/+4)": {"r²SCAN's_level_as_percent_of_HSE06's_gap": 17, "G₀W₀'s_level_above_its_valence_band_eV": 0.79, "as_percent_of_its_gap": 14, "steps": [{"from_charge": 5, "to_charge": 4, "G₀W₀'s_level_with_the_atoms_held_eV": 1.82, "r²SCAN's_relaxation_energy_eV": 0.97, "change_in_a_larger_supercell_eV": -0.05}]}, "(+2/+1)": {"r²SCAN's_level_as_percent_of_HSE06's_gap": 33, "G₀W₀'s_level_above_its_valence_band_eV": 1.66, "as_percent_of_its_gap": 29, "steps": [{"from_charge": 1, "to_charge": 2, "G₀W₀'s_level_with_the_atoms_held_eV": 0.77, "r²SCAN's_relaxation_energy_eV": 0.98, "change_in_a_larger_supercell_eV": -0.09}]}}}}, "HSE06": {"method": {"name": "HSE06 supercell at one k-point, with the atoms relaxed from where r²SCAN left them after a search in PBEsol, and corrected for its size, with r²SCAN's changes of energy in a larger supercell of 190 atoms", "program": "Our DFT code, after the semilocal runs in VASP 6.6.1, with our own scripts for the search, the relaxations and the size correction", "known_error": "As it's run here, against 9 measured levels of interstitials (all in Si or Ge), this method was 0.13 eV off on average, or 12% of the gap (28% at worst), where guessing mid-gap is 26% off. Any that it didn't find in the gap (2) count as at its edge. That missed our pass mark, since it lacked over a fifth of the levels. It gave no value for 1 more. As it's run here, against 33 measured levels of 4d and 5d metals on a site (21 in Si or Ge), this method was 0.12 eV off on average, or 10% of the gap (32% at worst), and mostly too high, where guessing mid-gap is 26% off. Any that it didn't find in the gap (6) count as at its edge. That passed our mark. The tests of the method as it's run here weren't blind: the calculation, and our rules for which values count, were refined after results on those cases had been seen, though nothing was fitted to them."}, "values": {"host_band_gap_eV": 5.43, "stable_charges": [5, 4, 3, 2, 1, 0], "further_charges_may_be_stable": true, "transition_levels": [{"charges": "+5/+4", "above_valence_band_eV": 0.8, "below_conduction_band_eV": 4.63}, {"charges": "+4/+3", "above_valence_band_eV": 0.84, "below_conduction_band_eV": 4.59}, {"charges": "+3/+2", "above_valence_band_eV": 1.43, "below_conduction_band_eV": 4.0}, {"charges": "+2/+1", "above_valence_band_eV": 1.6, "below_conduction_band_eV": 3.82}, {"charges": "+1/0", "above_valence_band_eV": 5.1, "below_conduction_band_eV": 0.33, "doubt": "One of its states may have a widely spread carrier, so it is less sure"}], "capture_of_a_carrier": {"charge_before": 2, "captures": "electron", "zero_phonon_line_eV": 3.82, "relaxation_energy_eV": 1.41, "mean_phonon_energy_meV": 57, "huang_rhys_factor": 24.6, "classical_barrier_to_nonradiative_capture_eV": 1.04, "emission_peak_if_radiative_eV": 2.42, "emission_width_at_300_K_eV": 0.75}}}, "DD-RSH-CAM": {"method": {"name": "DD-RSH-CAM supercell at one k-point, with the atoms relaxed from where r²SCAN left them after a search in PBEsol, and corrected for its size, with r²SCAN's changes of energy in a larger supercell of 190 atoms", "program": "Our DFT code, after the semilocal runs in VASP 6.6.1, with our own scripts for the search, the relaxations and the size correction", "known_error": "As it's run here, against 9 measured levels of interstitials (all in Si or Ge), this method was 0.23 eV off on average, or 20% of the gap (54% at worst), and mostly too high, where guessing mid-gap is 26% off. Any that it didn't find in the gap (2) count as at its edge. That missed our pass mark, since it lacked over a fifth of the levels. It gave no value for 1 more. As it's run here, against 31 measured levels of 4d and 5d metals on a site (21 in Si or Ge), this method was 0.17 eV off on average, or 13% of the gap (32% at worst), and mostly too high, where guessing mid-gap is 25% off. Any that it didn't find in the gap (6) count as at its edge. That passed our mark. It gave no value for 2 more. The tests of the method as it's run here weren't blind: the calculation, and our rules for which values count, were refined after results on those cases had been seen, though nothing was fitted to them."}, "values": {"stable_charges": null, "transition_levels": null}}}, "agreement": "The functionals r²SCAN and HSE06 agree that this defect can turn positive (a donor level), and that it is stable at a charge of +5, +4, +3, +2, +1 and 0. A level counts here however deep it is, and needn't dope the crystal. Further charges may be stable in each. The defect has no settled list of charges in DD-RSH-CAM. Of the levels that can be compared, (+4/+3) differs most: r²SCAN and HSE06 put it 21% and 15% of the way up their gaps, and differ by 6% of the gap. Levels that aren't settled in DD-RSH-CAM are left out of this comparison, and may differ more. These results aren't independent: the hybrids start from r²SCAN's structures and spins, or from each other's, and try no other charge, and r²SCAN takes HSE06's band edges.", "formation_energy_from_the_elements_in_mid_gap": {"about": "The guest comes from its element at 0 K, and any atom that it replaces returns to its own, so no compound limits their chemical potentials. The Fermi level is in the middle of HSE06's gap, and each method has its own lowest charge there. The elements have r²SCAN's structures and magnetic orders in each method, but for weak moments and moves worth under 0.05 eV, and any change that r²SCAN found in a larger supercell is added in each. Unless it's noted otherwise, the r²SCAN and rev-vdW-DF2 values are VASP's, shifted by our DFT code's difference from it on single points in r²SCAN. The HSE06 value comes from the same code and supercells as its levels, with no dispersion forces. The rev-vdW-DF2 value comes from single points in VASP on r²SCAN's structures and spins, at each charge within 0.5 eV of the lowest in r²SCAN. HSE06's and rev-vdW-DF2's formation energies haven't been checked against measurements.", "r²SCAN": {"program": "VASP, shifted towards our DFT code", "charge": 1, "energy_eV": 2.1}, "HSE06": {"program": "our DFT code", "charge": 1, "energy_eV": 2.1, "by_charge_with_fermi_level_at_valence_band_top_eV": {"+5": -5.28, "+4": -4.48, "+3": -3.64, "+2": -2.21, "+1": -0.61, "0": 4.49}}, "rev-vdW-DF2": {"program": "VASP, shifted towards our DFT code", "charge": 1, "energy_eV": 2.23}, "agreement": {"on_the_sign": "they agree", "spread_eV": 0.13, "spread_as_percent_of_the_mean_size": 6}}, "explaining_quantities": {"about": "These are for the first supercell, and the charges that came out stable, except those whose energy is only an estimate. Each functional relaxes from the last one's structure, and stops once it's predicted to gain under 8 meV more (16 in r²SCAN, after its first step), so distances may be a few hundredths of an Å off its own minimum, or still the last one's. One k-point can split bonds that should be equal, by as much as 6% for a soft centre in a narrow gap, and so a splitting of that size doesn't show a real distortion. A guest's move off its site may be false too. Orbitals are Kohn–Sham ones at the supercell's one k-point, which misses the band edges, and count from that functional's own valence-band top with no correction for the cell's charge, so they aren't transition levels. The nearest atoms needn't all be bonded.", "host_band_edges_on_r²SCAN's_structure_with_the_mean_potentials_aligned": {"r²SCAN": {"valence_band_top_eV": 0.0, "conduction_band_bottom_eV": 4.33}, "HSE06": {"valence_band_top_eV": -0.72, "conduction_band_bottom_eV": 4.71}}, "host_static_permittivity_in_r²SCAN_principal_values": [34.2, 39.5, 39.5], "r²SCAN": {"moments_and_shares": "within VASP's atomic spheres", "by_charge": {"+5": {"nearest_atoms_Å": {"O": [2.01, 2.01, 2.02, 2.03, 2.03, 2.04]}, "largest_move_of_a_host_atom_Å": 3.12, "the_cell's_moment_μB": 0, "highest_filled_orbital": {"eV": -0.04, "percent_on_the_guest": 0}, "lowest_empty_orbital": {"eV": 0.95, "percent_on_the_guest": 35}}, "+4": {"nearest_atoms_Å": {"O": [2.03, 2.04, 2.05, 2.06, 2.18, 2.22]}, "largest_move_of_a_host_atom_Å": 3.11, "the_cell's_moment_μB": 1, "moment_on_the_guest_μB": 0.3, "highest_filled_orbital": {"eV": 0.35, "percent_on_the_guest": 31}, "lowest_empty_orbital": {"eV": 1.08, "percent_on_the_guest": 38}}, "+3": {"nearest_atoms_Å": {"O": [2.13, 2.13, 2.15, 2.19, 2.2, 2.22]}, "largest_move_of_a_host_atom_Å": 3.1, "the_cell's_moment_μB": 2, "moment_on_the_guest_μB": 0.72, "highest_filled_orbital": {"eV": 0.46, "percent_on_the_guest": 33}, "lowest_empty_orbital": {"eV": 1.52, "percent_on_the_guest": 43}}, "+2": {"nearest_atoms_Å": {"O": [2.12, 2.15, 2.24, 2.24, 2.35, 2.5]}, "largest_move_of_a_host_atom_Å": 3.09, "the_cell's_moment_μB": 1, "moment_on_the_guest_μB": 0.44, "highest_filled_orbital": {"eV": 0.99, "percent_on_the_guest": 46}, "lowest_empty_orbital": {"eV": 1.61, "percent_on_the_guest": 50}}, "+1": {"nearest_atoms_Å": {"O": [2.18, 2.18, 2.18, 2.74]}, "largest_move_of_a_host_atom_Å": 3.07, "the_cell's_moment_μB": 0, "highest_filled_orbital": {"eV": 1.16, "percent_on_the_guest": 61}, "lowest_empty_orbital": {"eV": 4.29, "percent_on_the_guest": 0}}, "0": {"nearest_atoms_Å": {"O": [2.16, 2.18, 2.18, 2.72]}, "largest_move_of_a_host_atom_Å": 3.07, "percent_of_the_trapped_carrier_on_the_guest": 1}}}, "HSE06": {"moments_and_shares": "Hirshfeld's and Voronoi's, in our DFT code", "by_charge": {"+5": {"nearest_atoms_Å": {"O": [1.97, 1.98, 1.98, 2.01, 2.01, 2.02]}, "largest_move_of_a_host_atom_Å": 3.12, "the_cell's_moment_μB": 0, "highest_filled_orbital": {"eV": -0.04, "percent_on_the_guest": 0}, "lowest_empty_orbital": {"eV": 2.08, "percent_on_the_guest": 31}}, "+4": {"nearest_atoms_Å": {"O": [1.99, 2.0, 2.02, 2.03, 2.18, 2.2]}, "largest_move_of_a_host_atom_Å": 3.11, "the_cell's_moment_μB": 1, "moment_on_the_guest_μB": 0.3, "highest_filled_orbital": {"eV": 0.26, "percent_on_the_guest": 23}, "lowest_empty_orbital": {"eV": 2.3, "percent_on_the_guest": 31}}, "+3": {"nearest_atoms_Å": {"O": [2.13, 2.13, 2.14, 2.16, 2.16, 2.18]}, "largest_move_of_a_host_atom_Å": 3.1, "the_cell's_moment_μB": 2, "moment_on_the_guest_μB": 0.78, "highest_filled_orbital": {"eV": 0.37, "percent_on_the_guest": 24}, "lowest_empty_orbital": {"eV": 2.68, "percent_on_the_guest": 39}}, "+2": {"nearest_atoms_Å": {"O": [2.12, 2.13, 2.21, 2.25, 2.32, 2.48]}, "largest_move_of_a_host_atom_Å": 3.09, "the_cell's_moment_μB": 1, "moment_on_the_guest_μB": 0.5, "highest_filled_orbital": {"eV": 0.85, "percent_on_the_guest": 32}, "lowest_empty_orbital": {"eV": 2.84, "percent_on_the_guest": 49}}, "+1": {"nearest_atoms_Å": {"O": [2.18, 2.19, 2.19, 2.73]}, "largest_move_of_a_host_atom_Å": 3.06, "the_cell's_moment_μB": 0, "highest_filled_orbital": {"eV": 1.03, "percent_on_the_guest": 50}, "lowest_empty_orbital": {"eV": 5.43, "percent_on_the_guest": 0}}, "0": {"nearest_atoms_Å": {"O": [2.19, 2.2, 2.2, 2.74]}, "largest_move_of_a_host_atom_Å": 3.08, "the_cell's_moment_μB": 1, "moment_on_the_guest_μB": 0.0, "highest_filled_orbital": {"eV": 4.87, "percent_on_the_guest": 0}, "lowest_empty_orbital": {"eV": 5.52, "percent_on_the_guest": 0}}}}, "DD-RSH-CAM": {"moments_and_shares": "Hirshfeld's and Voronoi's, in our DFT code", "by_charge": {"+5": {"is_settled": false, "nearest_atoms_Å": {"O": [1.96, 1.96, 1.96, 2.01, 2.01, 2.01]}, "largest_move_of_a_host_atom_Å": 3.12, "the_cell's_moment_μB": 0, "highest_filled_orbital": {"eV": -0.03, "percent_on_the_guest": 0}, "lowest_empty_orbital": {"eV": 3.27, "percent_on_the_guest": 32}}, "+4": {"is_settled": false, "nearest_atoms_Å": {"O": [1.99, 1.99, 2.0, 2.03, 2.29, 2.35]}, "largest_move_of_a_host_atom_Å": 3.16, "the_cell's_moment_μB": 1, "moment_on_the_guest_μB": 0.12, "highest_filled_orbital": {"eV": 0.07, "percent_on_the_guest": 11}, "lowest_empty_orbital": {"eV": 3.72, "percent_on_the_guest": 39}}, "+3": {"is_settled": false, "nearest_atoms_Å": {"O": [2.15, 2.15, 2.15, 2.15, 2.16, 2.16]}, "largest_move_of_a_host_atom_Å": 3.1, "the_cell's_moment_μB": 2, "moment_on_the_guest_μB": 0.78, "highest_filled_orbital": {"eV": 0.09, "percent_on_the_guest": 15}, "lowest_empty_orbital": {"eV": 3.94, "percent_on_the_guest": 39}}, "+2": {"is_settled": false, "nearest_atoms_Å": {"O": [2.14, 2.14, 2.2, 2.27, 2.3, 2.46]}, "largest_move_of_a_host_atom_Å": 3.09, "the_cell's_moment_μB": 1, "moment_on_the_guest_μB": 0.55, "highest_filled_orbital": {"eV": 0.72, "percent_on_the_guest": 25}, "lowest_empty_orbital": {"eV": 4.19, "percent_on_the_guest": 53}}, "+1": {"is_settled": false, "nearest_atoms_Å": {"O": [2.2, 2.2, 2.2, 2.72, 2.72]}, "largest_move_of_a_host_atom_Å": 3.06, "the_cell's_moment_μB": 0, "highest_filled_orbital": {"eV": 0.91, "percent_on_the_guest": 44}, "lowest_empty_orbital": {"eV": 6.57, "percent_on_the_guest": 0}}, "0": {"is_settled": false, "nearest_atoms_Å": {"O": [2.2, 2.21, 2.21, 2.73, 2.75]}, "largest_move_of_a_host_atom_Å": 3.08, "the_cell's_moment_μB": 1, "moment_on_the_guest_μB": 0.01, "highest_filled_orbital": {"eV": 5.4, "percent_on_the_guest": 0}, "lowest_empty_orbital": {"eV": 6.66, "percent_on_the_guest": 0}}}}}, "structure": {"host": {"relaxed_in": "r²SCAN", "relaxed_by": "our DFT code", "cell": {"a": 5.137, "c": 13.801}, "sites": [["Li", "6a", 0, 0, 0], ["Ta", "6a", 0, 0, 0.2171], ["O", "18b", 0.0471, 0.3436, 0.286]], "starting_structure": "a measured one from the Crystallography Open Database"}, "defect_in_r²SCAN": {"supercell_vectors_Å": [[5.137, -8.898, 0.0], [-5.137, -8.898, 0.0], [-5.137, -2.966, -9.201]], "the_16_nearest_atoms_from_the_guest_by_charge_Å": {"+5": [["O", 1.5, 0.15, 1.33], ["O", -0.63, -1.38, 1.32], ["O", -0.86, 1.28, 1.31], ["O", 0.88, -1.6, -0.87], ["O", -1.82, 0.0, -0.89], ["O", 0.91, 1.61, -0.87], ["Ta", 0.0, 0.0, 2.93], ["Li", -0.03, 3.03, 0.45], ["Ta", -2.75, 1.51, 0.35], ["Ta", 2.7, 1.61, 0.38], ["Ta", 0.05, -3.15, 0.4], ["O", -1.61, 2.71, -0.91], ["O", 3.16, 0.08, -0.89], ["O", -1.52, -2.83, -0.89], ["Ta", 2.64, -1.47, -1.9], ["Li", 2.58, -1.54, 1.96]], "+4": [["O", 1.49, 0.15, 1.37], ["O", -1.85, 0.02, -0.84], ["O", -0.63, -1.39, 1.36], ["O", 0.93, 1.64, -0.83], ["O", 0.93, -1.77, -0.86], ["O", -0.92, 1.37, 1.49], ["Ta", -0.01, 0.01, 2.94], ["Li", -0.02, 3.0, 0.52], ["Ta", -2.71, 1.52, 0.47], ["Ta", 2.68, 1.57, 0.44], ["Ta", 0.04, -3.14, 0.47], ["O", -1.6, 2.71, -0.83], ["O", 3.16, 0.05, -0.83], ["O", -1.54, -2.84, -0.83], ["Ta", 2.62, -1.51, -1.83], ["O", 1.64, -0.25, -3.14]], "+3": [["O", 0.91, -1.76, -0.79], ["O", -1.98, 0.03, -0.79], ["O", 1.0, 1.73, -0.78], ["O", 1.56, 0.17, 1.53], ["O", -0.64, -1.45, 1.53], ["O", -0.9, 1.35, 1.51], ["Ta", -0.01, 0.0, 2.98], ["Li", 0.0, 3.01, 0.59], ["Ta", 2.66, 1.54, 0.55], ["Ta", -2.69, 1.51, 0.54], ["Ta", 0.01, -3.1, 0.58], ["O", -1.59, 2.72, -0.75], ["O", 3.16, 0.05, -0.74], ["O", -1.56, -2.82, -0.74], ["O", 1.62, -0.23, -3.04], ["Ta", 2.61, -1.5, -1.75]], "+2": [["O", -2.02, 0.06, -0.64], ["O", 1.01, 1.79, -0.63], ["O", 0.96, -1.92, -0.64], ["O", 1.51, 0.17, 1.65], ["O", -0.67, -1.46, 1.71], ["O", -0.98, 1.42, 1.8], ["Ta", -0.05, 0.02, 3.08], ["Li", -0.02, 3.0, 0.77], ["Ta", 2.62, 1.53, 0.71], ["Ta", -2.65, 1.52, 0.76], ["Ta", -0.02, -3.06, 0.77], ["O", 3.13, 0.04, -0.58], ["O", -1.6, 2.74, -0.57], ["O", -1.58, -2.82, -0.57], ["O", 1.6, -0.23, -2.86], ["O", -1.03, -1.34, -2.88]], "+1": [["O", 0.98, -1.93, -0.17], ["O", -2.18, 0.05, -0.15], ["O", 1.1, 1.88, -0.15], ["O", -0.65, -1.48, 2.21], ["O", 1.59, 0.19, 2.22], ["O", -0.92, 1.4, 2.21], ["O", 1.62, -0.21, -2.4], ["O", -1.02, -1.34, -2.41], ["O", -0.68, 1.52, -2.46], ["O", -1.58, 2.73, -0.11], ["O", 3.17, 0.04, -0.11], ["Ta", 2.59, -1.52, -1.1], ["Ta", 2.59, 1.48, 1.22], ["Li", -0.01, 2.98, 1.24], ["Ta", -2.61, -1.56, -1.1], ["O", -1.59, -2.82, -0.09]], "0": [["O", -2.15, -0.04, -0.22], ["O", 1.08, 1.88, -0.17], ["O", 0.97, -1.95, -0.18], ["O", 1.59, 0.18, 2.2], ["O", -0.66, -1.49, 2.19], ["O", -0.85, 1.41, 2.25], ["O", 1.61, -0.22, -2.42], ["O", -1.02, -1.35, -2.43], ["O", -0.7, 1.51, -2.48], ["O", 3.16, 0.03, -0.13], ["O", -1.61, 2.74, -0.15], ["Ta", 2.58, -1.53, -1.12], ["Ta", 2.57, 1.47, 1.2], ["Li", -0.03, 2.97, 1.22], ["Ta", -2.62, 1.47, 1.2], ["Ta", -2.62, -1.57, -1.12]]}}}, "notes": {"on all the methods": ["Charges from +5 to −1 were calculated, in a supercell of 80 atoms whose images lie 10.3 Å apart. There, at one mean-value k-point, away from Γ, VASP relaxed 159 defect structures with PBEsol, and then, with r²SCAN, the best at each charge that the defect held. A relaxation stops, often at its first step in the second functional, once it is predicted to gain under 4 meV more in the first or 8 meV in the second (16 after its first step), and that gain is counted. One that runs out of steps may have up to 50 meV left. The size correction (after Kumagai and Oba) uses a static permittivity of 34 to 39 by axis. Of the structures in PBEsol, 120 began from random places, at charges of +5, +4, +3, +2 and +1. An earlier best structure at each such charge was also relaxed further in PBEsol, towards a tolerance of 0.2 meV. Where PBEsol left other forms near the best there, the lowest few were relaxed in r²SCAN too. Last, three in PBEsol began from the best structure of a nearby charge. That stage found no clearly lower state that is counted.", "Only its likeliest places and some random ones were calculated, so a lower one may have been missed.", "A guest that takes a host atom's site, and leaves that atom between the others, can count as this defect too, but the search often misses such forms. The values aren't compared with those of the two as separate defects, which may cost less.", "At a charge of +5, +4, +3, +2, +1 and 0 it has in effect taken one Li's site in the first supercell, so the atom without a site is the host's.", "Every value leaves out spin–orbit coupling, which in r²SCAN narrows the host's gap by 0.12 eV (3%).", "The host was relaxed with its symmetry kept. On a coarser k-mesh that both codes took, VASP's gap with the supercell's PAW files differs from our DFT code's in HSE06 by −0.098 eV (−1.8%), and in DD-RSH-CAM by −0.198 eV (−3.0%). The conduction-band bottom is set by our DFT code's gap, so depths below it from VASP's cells would change by as much against VASP's own.", "DD-RSH-CAM's share of exact exchange comes from the electronic permittivity in r²SCAN, and wasn't made self-consistent. Fitted to the screening in the random-phase approximation on r²SCAN's bands, its inverse range is 1.42 Å⁻¹.", "The search can still miss a lower structure. In 91 settled defects of a random sample, twelve further random starting structures at each charge that they held lowered the least energy at some Fermi level by over 0.1 eV in 11, in r²SCAN's first supercell. The median of those falls was 0.4 eV (17% of the gap), and the largest 1.9 eV. Counting unstable charges too, 27 of 424 states fell by over 0.1 eV. This record's search had one more round than was tested there, and how often that still misses a structure wasn't measured.", "To scale any error here, 0.1 eV is 1.8% of this crystal's gap in HSE06. The tests and other runs of ours that the methods' notes cite mostly used earlier builds of the programs."], "on r²SCAN": ["Aligned by the mean electrostatic potential, HSE06's valence-band top lies 0.72 eV below r²SCAN's, and its conduction-band bottom 0.38 eV above r²SCAN's, whose gap is 4.33 eV with the supercell's settings. Unless it is said below, a deep level stays put while those edges move, so its depth changes by that edge's shift.", "With r²SCAN, VASP also relaxed the states that are stable or nearly so in a larger supercell, of 190 atoms whose images lie 13.7 Å apart, and corrected them likewise. That changed their energies by +0.13 eV at +5, +0.08 eV at +4, +0.05 eV at +3, +0.01 eV at +2, −0.07 eV at +1 and −0.44 eV at 0 with the electron trapped. The results include those changes, while the structures and the relaxation that follows a capture are the first cell's. Any other charge takes the change of the nearest one that was repeated without a trapped carrier. Counting from the valence-band top, the first cell alone gave (+5/+4) at 0.97 eV; (+4/+3) at 1.17 eV; (+3/+2) at 1.68 eV; (+2/+1) at 1.90 eV; (+1/0) shallow, about 0.016 eV from the conduction-band bottom by a hydrogen-like model. A still larger cell might move (+1/0) by up to as much again, either way.", "At the level (+1/0) the electron is localised on a single Ta (one with 6 O neighbours), though it is at the point of spreading. Its energy is taken from the orbital that it fills, in the distorted cell with that orbital empty, since r²SCAN would spread it out, and moves with the conduction-band bottom from r²SCAN to HSE06. It isn't known whether the defect can turn negative, since no starting structure put a second electron into the first one's distortion.", "At a charge of +1, it has 3 O at 2.18 Å, and one Li atom has moved 3.1 Å away from it. At a charge of +2, with one unpaired electron and 45% of the atoms' spin on one Ag, it has 6 O at 2.12 to 2.50 Å, and one Li atom has moved 3.1 Å away from it. At a charge of +3, with two unpaired electrons and 37% of the atoms' spin on one Ag, it has 6 O at 2.13 to 2.22 Å, and one Li atom has moved 3.1 Å away from it. At a charge of +4, with one unpaired electron and 76% of the atoms' spin on one Ag and two O, it has 6 O at 2.03 to 2.22 Å, and one Li atom has moved 3.1 Å away from it. At a charge of +5, it has 6 O at 2.01 to 2.04 Å, and one Li atom has moved 3.1 Å away from it. At a charge of 0 the defect has the localised electron. 62% of its orbital is on one Ta. The Ta's 6 bonds to O, of 1.91 to 2.08 Å, lengthen by between 0.02 and 0.11 Å.", "At a charge of +2 the defect can capture an electron from the conduction-band bottom, which frees 3.62 eV. The atoms then move, by 5.3 amu^½ Å in mass-weighted distance, and give 1.20 eV to phonons, so the emission peaks at 2.42 eV. Of that relaxation, 0.35 eV is the correction for the cell's size, mostly for the ions' polarisation beyond it. The motion and its forces are only those within the cell. By the forces that set off that motion, the phonons' mean energy is 54 meV, and so the Huang–Rhys factor is 22. That makes the band 0.60 eV wide at half its height in the cold, and 0.68 eV at 300 K. The two states' parabolas cross 1.2 eV up, which is the classical barrier to capture without light. Any error in HSE06's gap passes into these energies. Stiff modes rule the phonons' mean energy, so the Huang–Rhys factor is a lower bound. This isn't the light of a transition within Ag's own d or f shells, which wasn't calculated. In our tests of an earlier version of this method in GaN, emission peaks were 0.15 to 0.9 eV too low, or 4 to 26% of its gap.", "Where Ag has a partly filled d or f shell, its levels are less sure, since r²SCAN misplaces such a shell. At a charge of +5 the correction for the cell's size is 2.2 eV. It takes the charge as a point, and hasn't been tested here at so high a charge, so what rests on that state is less sure than usual.", "With the Fermi level less than 1.36 eV above the valence-band top its energy is below zero, so it would form until it had pushed the Fermi level back.", "The size correction reaches 2.2 eV in the first supercell, so the energy at a charge of +5 and +4 is less sure. By this method, the last hole at a charge of +5 is bound hardly more deeply, if at all, than one that traps itself in the perfect crystal, which gains 0.79 eV with its self-interaction avoided. So it may belong or pass to the host, and that charge may not be stable. The charges +4 and +2 are stable by 0.11 eV at most, which is within this method's error, so they may not all be stable. In such a compound of Ta, HSE06's gap may be too wide as well as too narrow, and the levels' depths err with it. The edges' error also passes into the formation energies of charged states, and of those with a shallow or localised carrier.", "The chemical potentials rest on energies at 0 K in r²SCAN, by our DFT code, of the elements, the host and any competing phases, each relaxed within its symmetry and searched for lower magnetic states in small cells. Those phases were picked from lists of known and predicted crystals by earlier calculations and learned potentials' estimates, so one may have been missed. Unmeasured cells that seem to be only the host with a little of the guest weren't counted.", "No charge more positive than +5 was calculated, though it may reach one, so a level may be missing, and the formation energy too high.", "Only the nearest neighbours are listed, so longer bonds may be left out."], "on HSE06": ["Our DFT code then relaxed the perfect cell and six of the defect's structures in HSE06, on the same lattice. The perfect cell's atoms moved by up to 0.02 Å, which gained 0.08 eV, and the defect's structures were given the same moves beforehand. The valence-band top and the gap of 5.43 eV are HSE06's by our DFT code for the crystal's own cell, whose atoms were relaxed likewise, but on a k-mesh and with its symmetry kept. That narrowed the gap by 0.01 eV.", "A carrier is widely spread in the hybrid. Such an electron's level is less sure, and for interstitial 3d metals in Si has come out too shallow.", "At each structure's end our DFT code searched for a lower electronic state, with the net spin free. The atoms were held in that search, so it can miss a state that is lower only once they have moved. For the states that count it found none more than 0.03 eV lower.", "With r²SCAN, VASP also relaxed the states that are stable or nearly so in a larger supercell, of 190 atoms whose images lie 13.7 Å apart, and corrected them likewise. That changed their energies by +0.13 eV at +5, +0.08 eV at +4, +0.05 eV at +3, +0.01 eV at +2, −0.07 eV at +1 and −0.44 eV at 0. HSE06 wasn't run in that cell, and its energies at those charges are given the same changes. A still larger cell might move a level by up to as much again, either way. Any other charge takes the change of the nearest one that was repeated without a trapped carrier. Where its own electron is spread and not trapped, that state takes the change of the one without it.", "As the Fermi level rises through the gap, the defect's charge goes from +5 to +4, then +3, then +2, then +1, then 0. (+5/+4) lies 0.80 eV above the valence-band top and 4.63 eV below the conduction-band bottom. (+4/+3) lies 0.84 eV above the valence-band top and 4.59 eV below the conduction-band bottom. (+3/+2) lies 1.43 eV above the valence-band top and 4.00 eV below the conduction-band bottom. (+2/+1) lies 1.60 eV above the valence-band top and 3.82 eV below the conduction-band bottom. (+1/0) lies 5.10 eV above the valence-band top and 0.33 eV below the conduction-band bottom. No negative state was found to be stable in the gap (but no starting structure put a second electron into the first one's distortion).", "Counting from the valence-band top, the study from r²SCAN's energies, in HSE06's gap of 5.44 eV on r²SCAN's structure, has (+5/+4) at 0.92 eV; (+4/+3) at 1.14 eV; (+3/+2) at 1.65 eV; (+2/+1) at 1.81 eV; (+1/0) at 5.07 eV. That study's energy at a charge of 0 isn't plain r²SCAN's, whose self-interaction tends to spread a carrier. The trapped electron's energy is taken from its orbital, as calculated in the same structure without that carrier.", "At a charge of +1, it has 3 O at 2.19 Å, and one Li atom has moved 3.1 Å away from it. At a charge of +2, with one unpaired electron and 50% of the atoms' spin on one Ag, it has 6 O at 2.12 to 2.48 Å, and one Li atom has moved 3.1 Å away from it. At a charge of 0, with one unpaired electron and 89% of the atoms' spin on eight Ta, it has 3 O at 2.19 Å, and one Li atom has moved 3.1 Å away from it. At a charge of +3, with two unpaired electrons and 39% of the atoms' spin on one Ag, it has 6 O at 2.13 to 2.18 Å, and one Li atom has moved 3.1 Å away from it. At a charge of +4, with one unpaired electron and 78% of the atoms' spin on two O and one Ag, it has 6 O at 1.99 to 2.20 Å, and one Li atom has moved 3.1 Å away from it.", "The defect's own relaxation in HSE06 gained 0.09 eV at +5, 0.06 eV at +4, 0.03 eV at +3, 0.02 eV at +2, 0.01 eV at +1 and 0.57 eV at 0. At a charge of 0 a carrier has a wide orbital, which in so small a cell gains up to 0.16 eV too much by exchange with itself, so it may be bound that much less. With self-interaction taken out, the study in r²SCAN traps an electron 0.37 eV from the conduction-band bottom, at a charge of 0. Methods can differ by half an eV or more on such a carrier, even on one structure.", "At a charge of +2 the defect can capture an electron from the conduction-band bottom, which frees 3.82 eV. The atoms then move, by 5.4 amu^½ Å in mass-weighted distance, and give 1.41 eV to phonons, so the emission peaks at 2.42 eV. Of that relaxation, 0.38 eV is the correction for the cell's size, mostly for the ions' polarisation beyond it. The motion and its forces are only those within the cell. By the forces that set off that motion, the phonons' mean energy is 57 meV, and so the Huang–Rhys factor is 25. That makes the band 0.67 eV wide at half its height in the cold, and 0.75 eV at 300 K. The two states' parabolas cross 1.0 eV up, which is the classical barrier to capture without light. Any error in HSE06's gap passes into these energies. Stiff modes rule the phonons' mean energy, so the Huang–Rhys factor is a lower bound. This isn't the light of a transition within Ag's own d or f shells, which wasn't calculated. This hybrid's light, as it's calculated here, wasn't checked against measurement.", "Where Ag has a partly filled d or f shell, its levels are less sure, since its starting structures and spins come from semilocal functionals, and a hybrid too can misplace such a shell. At a charge of +5 the correction for the cell's size is 0.7 eV. It takes the charge as a point, and hasn't been tested here at so high a charge, so what rests on that state is less sure than usual.", "The charges +4 and +2 are stable by 0.09 eV at most, which is within this method's error, so they may not all be stable. In the study in r²SCAN, the last hole at a charge of +5 is bound hardly more deeply, if at all, than one that traps itself in the perfect crystal, which gains 0.79 eV with its self-interaction avoided. So it may belong or pass to the host, and that charge may not be stable. In such a compound of Ta, HSE06's gap may be too wide as well as too narrow, and the levels' depths err with it.", "The search can miss holes that are trapped on separate anions, and the hybrid was given a further start for them only where its notes say so, on one choice of atoms. So a state with several holes may lie lower than any here, by some tenths of an eV or more, which would move or add levels on the valence band's side.", "No charge more positive than +5 was calculated, though it may reach one, so a level may be missing, and the formation energy too high.", "Only the nearest neighbours are listed, so longer bonds may be left out."], "on DD-RSH-CAM": ["Our DFT code then relaxed the perfect cell and six of the defect's structures in DD-RSH-CAM, on the same lattice. The perfect cell's atoms moved by up to 0.04 Å, which gained 0.30 eV, and the defect's structures were given the same moves beforehand. The valence-band top and the gap of 6.54 eV are DD-RSH-CAM's by our DFT code for the crystal's own cell, whose atoms were relaxed likewise, but on a k-mesh and with its symmetry kept. That narrowed the gap by 0.01 eV. DD-RSH-CAM's share of exact exchange falls from 100% at short range to 22% at long range, which is the inverse of the crystal's electronic permittivity, and is half way between at 0.3 Å. Where a band edge is made of d levels whose shell isn't full, DD-RSH-CAM's gap can be far too wide: by 1 to 3 eV in the monoxides from MnO to NiO (Liu et al., 2020, J. Phys.: Condens. Matter 32, 015502). In our tests it is 0.7 eV too wide in TiO₂, whose shell is empty, and in LiCoO₂, whose cobalt has no moment, it is 6.5 eV where HSE06 gives 4.2.", "At each structure's end our DFT code searched for a lower electronic state, with the net spin free. The atoms were held in that search, so it can miss a state that is lower only once they have moved. For the states that count it found none more than 0.03 eV lower.", "With r²SCAN, VASP also relaxed the states that are stable or nearly so in a larger supercell, of 190 atoms whose images lie 13.7 Å apart, and corrected them likewise. That changed their energies by +0.13 eV at +5, +0.08 eV at +4, +0.05 eV at +3, +0.01 eV at +2, −0.07 eV at +1 and −0.44 eV at 0. DD-RSH-CAM wasn't run in that cell, and its energies at those charges are given the same changes. A still larger cell might move a level by up to as much again, either way. Any other charge takes the change of the nearest one that was repeated without a trapped carrier. Where its own electron is spread and not trapped, that state takes the change of the one without it.", "Its levels in DD-RSH-CAM aren't settled, since at a charge of 0 a carrier has a wide orbital, which in so small a cell gains up to 0.4 eV too much by exchange with itself.", "Counting from the valence-band top, the study from r²SCAN's energies, in HSE06's gap of 5.4 eV, has (+5/+4) at 0.92 eV; (+4/+3) at 1.14 eV; (+3/+2) at 1.65 eV; (+2/+1) at 1.81 eV; (+1/0) at 5.07 eV. That puts (+5/+4) 4.52 eV, (+4/+3) 4.30 eV, (+3/+2) 3.79 eV, (+2/+1) 3.62 eV and (+1/0) 0.37 eV below HSE06's conduction-band bottom. That study's energy at a charge of 0 isn't plain r²SCAN's, whose self-interaction tends to spread a carrier. The trapped electron's energy is taken from its orbital, as calculated in the same structure without that carrier.", "These further numbers aren't settled. By DD-RSH-CAM's own states, at +5, +4, +3, +2, +1 and 0, (+5/+4) lies 1.08 eV above the valence-band top, (+4/+3) lies 1.41 eV above the valence-band top, (+3/+2) lies 2.00 eV above the valence-band top, (+2/+1) lies 2.19 eV above the valence-band top and (+1/0) lies 0.60 eV below the conduction-band bottom. The energy of so spread an electron depends on the cell. At its one k-point, the perfect crystal's lowest empty level lies 0.23 eV above the conduction-band bottom, and the electron gains up to 0.41 eV by exchange with itself."]}, "run_times": ["HSE06 single point, with a search for lower states, in our DFT code, 2 runs (80 to 81 atoms): 214 to 482 s each on 8 vCPUs (AMD EPYC).", "HSE06 relaxation, with a search for lower states, in our DFT code, 7 runs (80 to 81 atoms): 239 to 4,020 s each on 8 vCPUs (AMD EPYC, Intel Xeon).", "HSE06 band edges of the host in our DFT code (10 atoms): 16 s on 16 vCPUs (AMD EPYC).", "HSE06 relaxation of the host's own cell in our DFT code (10 atoms): 72 s on 8 vCPUs (Intel Xeon).", "HSE06 band edges of the host in our DFT code (10 atoms): 183 s on 8 vCPUs (Intel Xeon).", "DD-RSH-CAM single point, with a search for lower states, in our DFT code (80 atoms): 613 s on 8 vCPUs (AMD EPYC).", "DD-RSH-CAM relaxation, with a search for lower states, in our DFT code, 7 runs (80 to 81 atoms): 610 to 11,779 s each on 8 vCPUs (AMD EPYC, Intel Xeon).", "DD-RSH-CAM band edges of the host in our DFT code (10 atoms): 32 s on 16 vCPUs (AMD EPYC).", "DD-RSH-CAM relaxation of the host's own cell in our DFT code (10 atoms): 115 s on 8 vCPUs (AMD EPYC).", "DD-RSH-CAM band edges of the host in our DFT code (10 atoms): 120 s on 8 vCPUs (AMD EPYC).", "HSE06 single point of a reference in our DFT code (1 atoms): 16 s on 8 vCPUs (AMD EPYC).", "r²SCAN single point, with a search for lower states, in our DFT code, 7 runs (80 to 81 atoms): 57 to 364 s each on 8 vCPUs (AMD EPYC, Intel Xeon).", "r²SCAN single point of a reference in our DFT code (1 atoms): 4 s on 8 vCPUs (AMD EPYC).", "G₀W₀ of the host in our DFT code (10 atoms): 7 s on 16 vCPUs (AMD EPYC).", "G₀W₀ of a doped supercell in our DFT code, 2 runs (81 atoms): 106 to 361 s each on 16 vCPUs (AMD EPYC, Intel Xeon)."]}